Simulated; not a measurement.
{"formula": "PrHo3S6", "space_group": "P2_1/m", "property": "surface energy and band edges", "of": {"face": "(0 0 1)", "termination": "S, with HoS at 0.34 Å beneath it as cut"}, "method": {"name": "r²SCAN on a slab, with HSE06 for the band edges that are marked so", "program": "our DFT code", "known_error": "In our tests on ten faces, ionisation energies were on average 0.4 eV off in HSE06 and 0.8 in r²SCAN, and up to 1.1 and 1.7 too low (MgO), and seven faces' affinities 0.3 and 0.4 eV off on average, and up to 0.9 and 1.2; the surface energy is untested."}, "notes": ["The cut breaks 13.7 Ho–S (2.76 to 2.78 Å) bonds per nm², for the two new faces together.", "The slab is bare and stoichiometric. A learned potential (PET-OMat) chose its cut and starting positions, from which r²SCAN relaxed it, with its middle held. A reconstruction may have been missed.", "The remaining notes are on the crystal's structure and ground state.", "Pr and Ho are calculated as trivalent, with their 4f electrons held in the core, so those moments and levels are left out. Their PAW files are pslibrary's, regenerated with an added f projector that was set by agreement with VASP.", "The gap in r²SCAN is typically 20 to 30% too narrow, by our tests."], "caution": "Some of these results are doubtful; see the notes after them.", "structure": {"cell": {"a": 11.043, "b": 3.979, "c": 11.321, "beta": 108.8}, "sites": [["Pr", "2e", 0.0497, 0.25, 0.1954], ["Ho", "2e", 0.1615, 0.25, 0.5871], ["Ho", "2e", 0.4421, 0.25, 0.3328], ["Ho", "2e", 0.6797, 0.25, 0.0019], ["S", "2e", 0.1195, 0.25, 0.9635], ["S", "2e", 0.3943, 0.25, 0.558], ["S", "2e", 0.4778, 0.25, 0.1115], ["S", "2e", 0.7332, 0.25, 0.7715], ["S", "2e", 0.8024, 0.25, 0.2514], ["S", "2e", 0.918, 0.25, 0.5928]], "relaxed_in": "r²SCAN", "starting_structure": "a calculated one from the Materials Project", "slab": {"atoms": 40, "thickness_A": 21.4, "surface_cell": {"a": 3.98, "b": 11.04, "gamma": 90.0}}}, "values": {"surface_energy_J_per_m2": 0.98, "ionisation_energy_eV": 5.28, "electron_affinity_eV": 3.96, "ionisation_energy_hse06_eV": 5.6, "electron_affinity_hse06_eV": 3.81, "gap_at_face_eV": 1.32, "tensile_surface_stress_averaged_over_directions_N_per_m": 0.7, "outer_atoms_move_out_from_slab_middle_A": {"S": 0.1}}, "ground_state": {"method": "r²SCAN", "program": "our DFT code", "energy_above_hull_meV_per_atom": 0, "magnetic_order_without_4f_moments": "none"}, "notes_on_the_results": {"notes": ["The surface stress isn't converged with thickness: a thinner slab gives 0.2 N/m.", "The band edges leave out the 4f levels of Pr and Ho, which may really lie in the gap and set the ionisation energy or the affinity."]}, "run_times": {"this_property": ["The learned potential PET-OMat, first guess at the structure, which DFT may not use (20 atoms): 8 s on 4 vCPUs (Intel Xeon).", "The learned potential PET-OMat, screening and relaxations of candidate slabs, 3 runs (at most 128 atoms): from 46 s (1 face) to 5.3 min (13 faces) on 16 vCPUs, summing to 7.5 min.", "Our DFT code, r²SCAN relaxation in a fixed cell, 6 runs (cell with vacuum): from 21 s (20 atoms, 10 k-points, 5 steps) to 5.4 min (100 atoms, 5 k-points, 7 steps) on 16 vCPUs, summing to 8.5 min.", "Our DFT code, r²SCAN single point, 7 runs: from 23 s (60 atoms, 5 k-points, cell with vacuum) to 1.9 min (100 atoms, 8 k-points, cell with vacuum) on 16 vCPUs (Intel Xeon), summing to 4.7 min.", "Our DFT code, r²SCAN single point, 7 runs (20 atoms): from 26 s to 72 s (both of those: 12 k-points, cell with vacuum) on 4 vCPUs (Intel Xeon), summing to 5.4 min.", "Our DFT code, r²SCAN single point with band energies, 3 runs (cell with vacuum): from 54 s (40 atoms, 12 k-points, bands at 21 k-points) to 7.5 min (100 atoms, 8 k-points, bands at 15 k-points) on 16 vCPUs (Intel Xeon), summing to 9.7 min.", "Our DFT code, r²SCAN single point with band energies, 2 runs (20 atoms, bands at 1 k-point): 25 s (18 k-points) and 45 s (36 k-points) on 4 vCPUs (Intel Xeon).", "Our DFT code, HSE06 single point, 2 runs: 19 min (20 atoms, 36 k-points) and 64 min (60 atoms, 5 k-points, cell with vacuum) on 32 vCPUs (Intel Xeon).", "Our DFT code, HSE06 single point, 2 runs (20 atoms, 8 k-points, cell with vacuum): 3.3 to 3.7 min each on 16 vCPUs (Intel Xeon).", "Together these used 55 vCPU-hours.", "These runs were for 3 cuts of its faces together."]}}